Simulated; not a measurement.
{"formula": "Sr2AgAu3In4", "space_group": "P-4m2", "property": "electric field gradients and quadrupole couplings", "method": {"name": "r²SCAN", "program": "dft", "known_error": "In our tests on 74 crystals, 83 quadrupole couplings of various elements lay typically 10% from the measured ones, and within 25% four times in five, though small ones can be far off."}, "notes": ["Spin–orbit coupling is left out, which can move the gradients at and beside Au and In. In our tests it moved some heavy elements' by next to nothing, and Bi's in Bi₂Se₃ by over half."], "caution": "Some of these results are doubtful; see the notes after them.", "values": {"sites": null}, "structure": {"cell": {"a": 4.656, "c": 11.516}, "sites": [["Sr", "2g", 0, 0.5, 0.2476], ["Ag", "1a", 0, 0, 0], ["Au", "1b", 0.5, 0.5, 0], ["Au", "2g", 0, 0.5, 0.6364], ["In", "1c", 0.5, 0.5, 0.5], ["In", "1d", 0, 0, 0.5], ["In", "2g", 0, 0.5, 0.8717]], "relaxed_in": "r²SCAN", "starting_structure": "a calculated one from the Alexandria database"}, "ground_state": {"method": "r²SCAN", "program": "dft", "energy_above_hull_meV_per_atom": 26, "magnetic_order": "none"}, "notes_on_the_results": {"notes": ["The gradients are for atoms at rest. Vzz is the tensor's principal value of largest size, in 10²¹ V/m², and η its asymmetry. C_Q is the size of eQVzz/h, for ¹⁹⁷Au, which has spin 3/2 and Q = +547 mb (Stone, IAEA, INDC(NDS)-0833, 2021). A site's number counts its element's sites in the structure's order. None is given as a value, since a gradient at Au didn't settle.", "At Au1, Vzz = +0.66 along c and η = 0, so ¹⁹⁷Au has C_Q = 8.72 MHz and its NQR line at 4.36 MHz. A coarser mesh of k-points changes it by 14%.", "The gradient at Au2 didn't settle, since its Vzz of about −1.99 changes by 0.51 on a coarser mesh of k-points.", "By Löwdin's projections, Au1's d orbitals hold 9.66 electrons, and dxy + dx²−y² − (dxz + dyz)/2 − dz² is +0.01, with z along the axis of Vzz. These counts move charge from anions to cations, so they compare only between sites with like neighbours, and to about 0.03 electron. A positive imbalance makes Vzz more positive, but uneven p orbitals, which aren't counted, often outweigh it.", "Vzz at other sites: Sr +1.91, Ag +0.56, In1 −4.10, In2 −4.21, In3 +2.07.", "At another element's site that isn't called unsure, a coarser mesh of k-points may change the gradient by up to a quarter, or by 0.04 × 10²¹ V/m² where it is small."]}, "run_times": {"this_property": ["r²SCAN single point with electric field gradients, 2 runs (10 atoms, 800 eV cutoff): 55 s (768 k-points) and 84 s (1,620 k-points) on 16 vCPUs (AMD EPYC).", "r²SCAN single point (10 atoms, 384 k-points): 40 s on 4 vCPUs (AMD EPYC).", "Together these used 40 vCPU-minutes."]}}